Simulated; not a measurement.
{"formula": "Ba5SiBi2", "space_group": "Pnma", "property": "spin–orbit splittings at the band edges", "method": {"name": "r²SCAN with spin–orbit coupling", "program": "dft", "known_error": "In our tests on 11 semiconductors with no atom heavier than tellurium, r²SCAN's split-off energies were typically 5% under the measured ones (in Carrier and Wei, arXiv:cond-mat/0403409), while its gaps are usually too narrow, and its spin splittings have had only one test against measurement (Sakano et al., arXiv:1205.3005)."}, "notes": ["The bands, and so the gap, were made self-consistent with spin–orbit coupling, with no atom moved.", "The crystal has an inversion, which with time reversal keeps every level twofold, so no band's spins are split.", "The remaining notes are on the crystal's structure and ground state.", "Without spin–orbit coupling, the gap in r²SCAN+rVV10 of a compound of Pb, Bi or Po can be far wider than the real one, as it is in PbTe and Bi₂Te₃.", "With spin–orbit coupling a gap in r²SCAN+rVV10 is usually too narrow, so it needn't be nearer the real one than the gap without."], "caution": "The crystal's structure or ground state is in some doubt; see the notes after the results.", "values": {"r²SCAN_gap_without_the_coupling_eV": 0.77, "r²SCAN_gap_with_the_coupling_eV": 0.53, "valence_top_at": "Γ", "conduction_bottom_at": "Γ", "valence_spin_splitting_meV": 0, "valence_spin_splitting_coefficient_α_eV_Å": 0, "conduction_spin_splitting_meV": 0, "conduction_spin_splitting_coefficient_α_eV_Å": 0}, "structure": {"cell": {"a": 14.158, "b": 10.517, "c": 8.969}, "sites": [["Ba", "4c", 0, 0.25, 0.0594], ["Ba", "4c", 0.2002, 0.25, 0.6472], ["Ba", "4c", 0.2846, 0.25, 0.1695], ["Ba", "8d", 0.074, 0.5264, 0.3195], ["Si", "4c", 0.0112, 0.25, 0.4405], ["Bi", "8d", 0.1684, 0.006, 0.9367]], "relaxed_in": "r²SCAN+rVV10", "starting_structure": "a guess, made by putting other elements into another crystal's structure, and relaxing or resizing it with learned potentials"}, "ground_state": {"method": "r²SCAN+rVV10", "program": "dft", "energy_above_hull_meV_per_atom": 0, "magnetic_order": "none"}, "notes_on_the_results": {"notes": ["Without the coupling, neither edge is a threefold level that lies clear of the other bands, so no split-off energy is given.", "The remaining notes are on the crystal's structure and ground state.", "The ground state's band edges weren't searched for again with spin–orbit coupling, so its gap with that may be too wide."]}, "run_times": {"this_property": ["r²SCAN single point (32 atoms, 8 k-points): 19 s on 4 vCPUs (AMD EPYC).", "r²SCAN single point (32 atoms, 36 k-points): 20 s on 16 vCPUs (AMD EPYC).", "r²SCAN single point with band energies, 3 runs (32 atoms, 24 k-points): from 21 s (bands at 7 k-points) to 56 s (bands at 55 k-points) on 16 vCPUs (AMD EPYC), summing to 99 s.", "r²SCAN+SOC single point with band energies (32 atoms, 18 k-points, with a search for the band edges over many further k-points): 88 s on 16 vCPUs (AMD EPYC).", "Together these used 56 vCPU-minutes."]}}